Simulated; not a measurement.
{"formula": "Li4Cu3Cr3Te2O16", "space_group": "P1", "property": "Bader charges", "method": {"name": "r²SCAN+U (U = 3 eV on Cu and 1 eV on Cr), with Bader's analysis of the density", "program": "our DFT code", "known_error": "In our tests on over 100 crystals, our DFT code's and VASP's mean charges of an element differed by 0.01 e in the median, and by about 0.3 e at most, in perchlorates, where our DFT code's match a calculation with all the electrons."}, "notes": ["Sites are numbered by element in the order of the structure's list, and are given only where an element's atoms differ by 0.05 e or more.", "A Bader charge is not an oxidation state: in a salt it's usually smaller, and in an alloy it also counts how the atoms share the space.", "Our own script averages the atoms' charges, and gives any maximum of the density on a bond between two like atoms of a non-metal or metalloid to those atoms.", "The values leave out spin–orbit coupling.", "The remaining notes are on the crystal's structure and ground state.", "In our tests on ten oxides and oxychlorides of divalent Cu, the gap in r²SCAN with a U missed measured ones by 0.4 eV on average, and was from 1.0 too narrow to 0.4 too wide.", "r²SCAN+U can choose the wrong magnetic order, or give one to a crystal that really has none.", "With a U, an order of the d orbitals can distort a crystal far more than it really does."], "caution": "The crystal's structure or ground state is in some doubt; see the notes after the results.", "values": {"mean_charges_e": {"Li": 0.9, "Cu": 1.24, "Cr": 1.93, "Te": 3.37, "O": -1.24}, "charges_of_unlike_sites_e": {"Cr1": 1.86, "Cr2": 1.87, "Cr3": 2.06, "O1": -1.16, "O2": -1.27, "O3": -1.25, "O4": -1.27, "O5": -1.25, "O6": -1.25, "O7": -1.27, "O8": -1.26, "O9": -1.26, "O10": -1.23, "O11": -1.18, "O12": -1.27, "O13": -1.13, "O14": -1.29, "O15": -1.28, "O16": -1.24}, "mean_basin_volumes_Å3": {"Li": 3.1, "Cu": 9.0, "Cr": 7.5, "Te": 8.9, "O": 13.0}}, "structure": {"cell": {"a": 5.814, "b": 5.881, "c": 9.634, "alpha": 92.2, "beta": 90.33, "gamma": 119.24}, "sites": [["Li", "1a", 0, 0, 0], ["Li", "1a", 0.0127, 0.0169, 0.5079], ["Li", "1a", 0.3476, 0.7104, 0.5729], ["Li", "1a", 0.6773, 0.3484, 0.0755], ["Cu", "1a", 0.1756, 0.3474, 0.2771], ["Cu", "1a", 0.3512, 0.1817, 0.7821], ["Cu", "1a", 0.8463, 0.1905, 0.7795], ["Cr", "1a", 0.1771, 0.8385, 0.2722], ["Cr", "1a", 0.6648, 0.8393, 0.2727], ["Cr", "1a", 0.8215, 0.6687, 0.7646], ["Te", "1a", 0.3354, 0.6668, 0.0027], ["Te", "1a", 0.6778, 0.3515, 0.5004], ["O", "1a", 0.0052, 0.0006, 0.6994], ["O", "1a", 0.0049, 0.0113, 0.1869], ["O", "1a", 0.0461, 0.5413, 0.1349], ["O", "1a", 0.1646, 0.8166, 0.8979], ["O", "1a", 0.1741, 0.3342, 0.9047], ["O", "1a", 0.343, 0.6784, 0.3742], ["O", "1a", 0.3444, 0.1761, 0.4017], ["O", "1a", 0.486, 0.9735, 0.1425], ["O", "1a", 0.5116, 0.5494, 0.1311], ["O", "1a", 0.535, 0.0793, 0.636], ["O", "1a", 0.5559, 0.5444, 0.6282], ["O", "1a", 0.6492, 0.8211, 0.8943], ["O", "1a", 0.6953, 0.3795, 0.8693], ["O", "1a", 0.8276, 0.1693, 0.4045], ["O", "1a", 0.8357, 0.6679, 0.3864], ["O", "1a", 0.9801, 0.5341, 0.6276]], "relaxed_in": "r²SCAN+U (U = 3 eV on Cu and 1 eV on Cr)", "starting_structure": "a calculated one from the Alexandria database"}, "ground_state": {"method": "r²SCAN+U", "program": "our DFT code", "energy_above_hull_meV_per_atom": 29, "magnetic_order": "ferrimagnetic", "kind_of_order_is_decided_in_this_method": false}, "notes_on_the_results": {"notes": ["The remaining notes are on the crystal's structure and ground state.", "The crystal's relaxation began in space group Cm with 28 atoms in the primitive cell, and didn't keep that symmetry.", "The magnetic order is undecided, since the runs disagree on how the lowest states rank.", "Against the structure on which the magnetic orders were first compared, the lowest one's relaxation shifts atoms by up to 0.11 Å."]}, "run_times": {"this_property": ["Our DFT code, r²SCAN+U single point with Bader charges (28 atoms, 320 k-points, spin-polarised): 6.5 min on 16 vCPUs (Intel Xeon)."]}}